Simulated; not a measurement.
{"formula": "TiNb2Se2S4", "space_group": "R3m", "property": "Bader charges", "method": {"name": "r²SCAN+rVV10, with Bader's analysis of the density", "program": "our DFT code", "known_error": "In our tests on over 100 crystals, our DFT code's and VASP's mean charges of an element differed by 0.01 e in the median, and by about 0.3 e at most, in perchlorates, where our DFT code's match a calculation with all the electrons."}, "notes": ["A Bader charge is not an oxidation state: in a salt it's usually smaller, and in an alloy it also counts how the atoms share the space.", "Our own script averages the atoms' charges, and gives any maximum of the density on a bond between two like atoms of a non-metal or metalloid to those atoms.", "Electrons between the atoms, as in an electride, count as an atom's unless the density has a maximum there.", "The remaining notes are on the crystal's structure and ground state.", "r²SCAN+rVV10 can give a metal moments that are too large, or that the real one lacks, and can choose the wrong order."], "caution": "The crystal's structure or ground state is in some doubt; see the notes after the results.", "structure": {"cell": {"a": 3.385, "c": 56.113}, "sites": [["Ti", "3a", 0, 0, 0], ["Nb", "3a", 0, 0, 0.2208], ["Nb", "3a", 0, 0, 0.7783], ["Se", "3a", 0, 0, 0.3044], ["Se", "3a", 0, 0, 0.3623], ["S", "3a", 0, 0, 0.0841], ["S", "3a", 0, 0, 0.1392], ["S", "3a", 0, 0, 0.86], ["S", "3a", 0, 0, 0.9151]], "relaxed_in": "r²SCAN+rVV10", "starting_structure": "a calculated one from the Alexandria database"}, "values": {"mean_charges_e": {"Ti": 1.63, "Nb": 1.75, "Se": -0.8, "S": -0.88}, "mean_basin_volumes_Å3": {"Ti": 9.6, "Nb": 12.8, "Se": 27.2, "S": 24.0}}, "ground_state": {"method": "r²SCAN+rVV10", "program": "our DFT code", "energy_above_hull_meV_per_atom": 78, "magnetic_order": "ferromagnetic", "kind_of_order_is_decided_in_this_method": false}, "notes_on_the_results": {"notes": ["The remaining notes are on the crystal's structure and ground state.", "The crystal's relaxation began in space group P3m1 with 9 atoms in the primitive cell, and didn't keep that symmetry.", "The magnetic order is undecided, since the lowest states are too close to rank with confidence."]}, "run_times": {"this_property": ["Our DFT code, r²SCAN+rVV10 single point with Bader charges (36 atoms, 160 k-points, spin-polarised): 7.4 min on 16 vCPUs (AMD EPYC)."]}}